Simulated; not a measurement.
{"formula": "Sc3Al3C2O5", "space_group": "P6_3/mmc", "property": "electric field gradients and quadrupole couplings", "method": {"name": "r²SCAN", "program": "dft", "known_error": "In our tests on 74 crystals, 83 quadrupole couplings of various elements lay typically 10% from the measured ones, and within 25% four times in five, though small ones can be far off."}, "notes": ["The gradients are for atoms at rest. Vzz is the tensor's principal value of largest size. A coupling is the size of eQVzz/h, for the isotope's tabulated quadrupole moment Q (Stone, IAEA, INDC(NDS)-0833, 2021). A site's number counts its element's sites in the structure's order."], "structure": {"cell": {"a": 3.253, "c": 31.527}, "sites": [["Sc", "2a", 0, 0, 0], ["Sc", "4f", "1/3", "2/3", 0.1596], ["Al", "2b", 0, 0, 0.25], ["Al", "4f", "1/3", "2/3", 0.5692], ["C", "4f", "1/3", "2/3", 0.0464], ["O", "2c", "1/3", "2/3", 0.25], ["O", "4e", 0, 0, 0.1912], ["O", "4f", "1/3", "2/3", 0.6277]], "relaxed_in": "r²SCAN", "starting_structure": "a calculated one from the Materials Project"}, "values": {"sites": {"Sc1": {"Vzz_1e21_V_per_m2": -0.183, "asymmetry": 0.0, "isotope": "45Sc", "quadrupole_coupling_size_MHz": 0.975, "highest_NQR_line_MHz": 0.209}, "Sc2": {"Vzz_1e21_V_per_m2": 4.27, "asymmetry": 0.0, "isotope": "45Sc", "quadrupole_coupling_size_MHz": 22.7, "highest_NQR_line_MHz": 4.87}, "Al1": {"Vzz_1e21_V_per_m2": -2.5, "asymmetry": 0.0, "Vzz_axis": "along c (towards a neighbouring O)", "isotope": "27Al", "quadrupole_coupling_size_MHz": 8.85, "highest_NQR_line_MHz": 2.65}, "Al2": {"Vzz_1e21_V_per_m2": 1.73, "asymmetry": 0.0, "Vzz_axis": "along c (towards a neighbouring O)", "isotope": "27Al", "quadrupole_coupling_size_MHz": 6.13, "highest_NQR_line_MHz": 1.84}, "C": {"Vzz_1e21_V_per_m2": 0.34, "asymmetry": 0.0}, "O1": {"Vzz_1e21_V_per_m2": -8.01, "asymmetry": 0.0, "isotope": "17O", "quadrupole_coupling_size_MHz": 4.96, "highest_NQR_line_MHz": 1.49}, "O2": {"Vzz_1e21_V_per_m2": 1.31, "asymmetry": 0.0, "isotope": "17O", "quadrupole_coupling_size_MHz": 0.814, "highest_NQR_line_MHz": 0.244}, "O3": {"Vzz_1e21_V_per_m2": 1.12, "asymmetry": 0.0, "isotope": "17O", "quadrupole_coupling_size_MHz": 0.694, "highest_NQR_line_MHz": 0.208}}}, "ground_state": {"method": "r²SCAN", "program": "dft", "energy_above_hull_meV_per_atom": 20, "magnetic_order": "none"}, "notes_on_the_results": {"notes": ["By Löwdin's projections, Al1's p orbital along the axis of Vzz holds 0.46 electrons, and the two across it 0.39 each on average; Al2's p orbital along the axis of Vzz holds 0.49 electrons, and the two across it 0.55 each on average. These counts move charge from anions to cations, so they compare only between sites with like neighbours, and to about 0.03 electron. In our tests an imbalance of under 0.2 electron followed the gradient poorly.", "The remaining notes are on the crystal's structure and ground state.", "At its size, the gap in r²SCAN is typically 20 to 40% too narrow, by our tests, and can be under half the real one."]}, "run_times": {"this_property": ["r²SCAN single point with electric field gradients (26 atoms, 288 k-points): 7 s on 16 vCPUs (AMD EPYC).", "r²SCAN single point (26 atoms, 288 k-points): 12 s on 16 vCPUs (AMD EPYC).", "Together these used 5.1 vCPU-minutes."]}}